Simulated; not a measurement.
{"formula": "Sr3Zn2Al7", "space_group": "R-3m", "property": "relaxed structure and formation energy", "method": {"name": "r²SCAN", "program": "dft", "known_error": "On alloys and other crystals with few anions or none in our tests, it missed measured formation enthalpies by 0.05 eV per atom and volumes by 1.5% on average. Its competing phases and elements may have used any of our builds. Put on one zero, their energies agreed within 0.13 meV per atom in nine of ten, but about one magnetic run in fifty ended in another state."}, "notes": ["A learned potential took the relaxation's first steps, and DFT finished it. No distortion of lower symmetry was looked for, except any that an order of spins or orbitals brings, so the crystal may be unstable against one.", "The hull is built from a list of measured and predicted phases of these elements, in the same method. Most of those were relaxed by a learned potential and then loosely by DFT, which in a few left the potential's cell as it was.", "The states at the Fermi level are averaged over about 0.1 eV.", "A label such as Sr1 counts that element's sites, in the structure's order.", "The formation energy is relative to fcc Sr (ferromagnetic in r²SCAN, unlike the real metal; the moments lower that metal by about 8 meV per Sr atom), hcp Zn and fcc Al.", "Our list of phases has no other structure of this formula, so none was compared."], "structure": {"cell": {"a": 5.777, "c": 26.714}, "sites": [["Sr", "3a", 0, 0, 0], ["Sr", "6c", 0, 0, 0.142], ["Zn", "6c", 0, 0, 0.3353], ["Al", "3b", 0, 0, 0.5], ["Al", "18h", 0.1638, 0.8362, 0.2546]], "relaxed_in": "r²SCAN", "before_relaxation": {"source": "a calculated one from the Alexandria database", "space_group": "R-3m", "cell": {"a": 5.781, "c": 27.052}, "sites": [["Sr", "3a", 0, 0, 0], ["Sr", "6c", 0, 0, 0.1422], ["Zn", "6c", 0, 0, 0.3355], ["Al", "3b", 0, 0, 0.5], ["Al", "18h", 0.1635, 0.8365, 0.2537]]}}, "values": {"formation_energy_eV_per_atom": -0.278, "energy_above_hull_meV_per_atom": 35, "cohesive_energy_eV_per_atom": 3.07, "band_gap_eV": 0.0, "states_at_fermi_level_per_eV_per_atom": 0.36, "unenhanced_sommerfeld_coefficient_mJ_per_K2_per_mol_of_atoms": 0.85, "density_g_per_cm3": 3.76, "volume_Å3_per_atom": 21.44, "magnetic_order": "none", "dimensions_of_bonding": 3, "is_polar": false, "nearest_neighbours_Å": {"Zn–Al": 2.66, "Al–Al": 2.84, "Sr–Zn": 3.34, "Sr–Al": 3.35}, "neighbours": {"Sr1": "6 Zn at 3.34 Å, 12 Al at 3.57 Å and 2 Sr at 3.79 Å", "Sr2": "12 Al (6 at 3.35, 3 at 3.40 and 3 at 3.43 Å) and 4 Sr (3 at 3.59 and 1 at 3.79 Å)", "Zn": "6 Al (3 at 2.66 and 3 at 2.71 Å), 3 Sr at 3.34 Å and 3 Zn at 3.34 Å", "Al1": "6 Al at 2.90 Å and 6 Sr at 3.40 Å [icosahedron]", "Al2": "2 Zn at 2.66 and 2.71 Å, 5 Al (2 at 2.84, 1 at 2.90 and 2 at 2.94 Å) and 5 Sr (2 at 3.35, 1 at 3.43 and 2 at 3.57 Å) [icosahedron]"}, "lowest_mixture_of_other_formulas": [{"formula": "SrZnAl3", "space_group": "I4mm", "share_of_atoms": 0.417, "formation_energy_eV_per_atom": -0.316, "structure_is_by_analogy": true}, {"formula": "SrAl2", "space_group": "Imma", "share_of_atoms": 0.375, "formation_energy_eV_per_atom": -0.3, "structure_is_from": "the Materials Project"}, {"formula": "SrZn2Al2", "space_group": "I4/mmm", "share_of_atoms": 0.208, "formation_energy_eV_per_atom": -0.329, "structure_is_by_analogy": true}], "energy_above_that_mixture_meV_per_atom": 35}, "notes_on_the_results": {"notes": ["The relaxed crystal is itself among the listed phases, one from Alexandria.", "No moments survive from a start with parallel spins."]}, "run_times": {"relaxation_and_ground_state": ["The learned potential PET-MAD, first guess at the structure, which DFT may not use (12 atoms): 13 s on 4 vCPUs (AMD EPYC).", "r²SCAN single point, 4 runs (12 atoms): from 10 s (196 k-points, light settings) to 18 s (196 k-points, spin-polarised, light settings) on 4 vCPUs (AMD EPYC), summing to 57 s.", "r²SCAN relaxation (12 atoms, 196 k-points, 5 steps): 9 s on 16 vCPUs (AMD EPYC).", "r²SCAN single point with band energies (12 atoms, 196 k-points, bands at 98 k-points): 9 s on 16 vCPUs (AMD EPYC).", "Together these used 9.5 vCPU-minutes."]}}